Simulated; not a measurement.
{"material": "Hf(0001) on GaPO₄(01−12) (berlinite structure)", "family": "metal films on ceramics with which they would react", "design": {"metal": "Hf(0001)", "substrate": "GaPO4(01-12)"}, "interface": "Hf(0001) on GaPO₄(01−12) (berlinite structure)", "metal_structure": "hcp", "model": "A clean film on a clean face, at 0 K. It is strained to a common cell with at least six of its atoms to a layer, and never to a smaller one or a multiple of that, even where the two lattices match, so it usually meets the face at many different sites. The work of adhesion is the work to part them, or twice the metal's surface energy if that is less. The contact angle follows from it by the Young–Dupré equation.", "method": "r²SCAN+rVV10 with PAW at 450 eV, in the DFT code. The learned potential PET-MAD searched for the face's reconstruction and the film's placing, and DFT relaxed the lowest that it found, with the ceramic's lower half held and the film's outer layers rigid. There is no dipole correction. Each material's crystal and surface energy, and an insulator's band edges, were calculated once beforehand, and aren't among this design's timed runs.", "check_against_measurements": {"summary": "This method failed its check. On 45 pairs that would react, changes in the work of adhesion were 1.3 J/m² from those of liquid drops, mostly read at second hand, where 0.45 was allowed and predicting none gives 0.94. Under half of the large changes had the right sign. The drops' works were divided by 0.78, for temperature. A real drop lies on the products of its reaction, while this film lies on the unreacted crystal. The angle was not scored, and the height and any barrier are unchecked.", "properties": {}}, "work_of_adhesion_J_per_m2": 2.49, "work_to_part_J_per_m2": 2.49, "work_to_part_before_sides_relax_J_per_m2": 4.89, "work_to_part_by_PET_MAD_J_per_m2": 2.17, "given_back_as_sides_relax_J_per_m2": {"film": 0.2, "ceramic": 2.19}, "contact_angle_degrees": 81, "metal_surface_energy_J_per_m2": 2.17, "ceramic_surface_energy_mean_of_both_faces_J_per_m2": 1.03, "first_layer_above_highest_ceramic_atom_angstrom": 1.18, "first_layer_to_nearest_ceramic_atom": {"Hf–O": {"least_angstrom": 2.15, "mean_angstrom": 2.44, "film_atoms": 15, "film_atoms_near_the_least": 12, "near_means_within_angstrom": 0.35}, "Hf–Ga": {"least_angstrom": 2.61, "mean_angstrom": 3.24, "film_atoms": 15, "film_atoms_near_the_least": 5, "near_means_within_angstrom": 0.35}, "Hf–P": {"least_angstrom": 2.92, "mean_angstrom": 3.47, "film_atoms": 15, "film_atoms_near_the_least": 5, "near_means_within_angstrom": 0.35}}, "in_the_top_angstrom_of_a_cell_of_the_bare_face": "5 O", "area_angstrom2": 134.3, "film_principal_strains": [0.0138, 0.0045], "angle_as_laid_between_film_shortest_in_plane_bond_and_face_shortest_repeat_degrees": 0.0, "k_mesh": [3, 2, 1], "electron_barrier_with_HSE06_edges_eV": 2.25, "ceramic_HSE06_gap_on_its_mesh_eV": 6.73, "barrier_range_over_the_middle_atoms_eV": 1.57, "barrier_definition": "The bulk's HSE06 conduction edge, lined up on the electrostatic potential at the slab's middle atoms, less the slab's r²SCAN+rVV10 Fermi level. The range is the span of those atoms' line-ups. That span is between single sites of a thin, relaxed slab, and isn't the mean's error. In 173 test designs the innermost atoms alone moved the mean by at most about 0.25 eV.", "bulk_HSE06_and_r2SCAN_edges_seconds_on_16_CPUs": 39, "crystals": ["GaPO₄ is indexed in P3121, with a = 4.845 Å, c = 11.027 Å, as DFT relaxed it. It started from the Crystallography Open Database's entry 1518035, which PET-MAD relaxed first."], "structure_relaxed_by_PET_MAD": {"cell_angstrom": [[-9.69, 0.0, 0.0], [-4.845, -13.857, 0.0], [0.0, 0.0, 29.303]], "elements": ["O", "O", "O", "O", "O", "O", "O", "O", "Ga", "Ga", "P", "P", "O", "O", "O", "O", "Ga", "Ga", "P", "P", "O", "O", "O", "O", "P", "P", "Ga", "Ga", "O", "O", "O", "O", "O", "O", "O", "O", "O", "O", "O", "O", "O", "O", "O", "O", "Ga", "Ga", "P", "P", "O", "O", "O", "O", "Ga", "Ga", "P", "P", "O", "O", "O", "O", "P", "P", "Ga", "Ga", "O", "O", "O", "O", "O", "O", "O", "O", "O", "O", "O", "O", "O", "O", "O", "O", "Ga", "Ga", "P", "P", "O", "O", "O", "O", "Ga", "Ga", "P", "P", "O", "O", "O", "O", "P", "P", "Ga", "Ga", "O", "O", "O", "O", "O", "O", "O", "O", "Hf", "Hf", "Hf", "Hf", "Hf", "Hf", "Hf", "Hf", "Hf", "Hf", "Hf", "Hf", "Hf", "Hf", "Hf", "Hf", "Hf", "Hf", "Hf", "Hf", "Hf", "Hf", "Hf", "Hf", "Hf", "Hf", "Hf", "Hf", "Hf", "Hf", "Hf", "Hf", "Hf", "Hf", "Hf", "Hf", "Hf", "Hf", "Hf", "Hf", "Hf", "Hf", "Hf", "Hf", "Hf", "Hf", "Hf", "Hf", "Hf", "Hf", "Hf", "Hf", "Hf", "Hf", "Hf", "Hf", "Hf", "Hf", "Hf", "Hf"], "positions_angstrom": [[-6.267, -1.222, 5.5], [-1.422, -1.222, 5.5], [-7.199, -8.478, 5.709], [-12.044, -8.478, 5.709], [-6.339, -6.122, 6.13], [-11.184, -6.122, 6.13], [-8.979, -12.791, 6.092], [-13.824, -12.791, 6.092], [-6.093, -9.765, 6.609], [-10.938, -9.765, 6.609], [-7.11, -2.23, 6.325], [-2.265, -2.23, 6.325], [-7.501, -3.582, 5.687], [-2.656, -3.582, 5.687], [-6.986, -11.351, 6.592], [-11.831, -11.351, 6.592], [-4.95, -0.488, 6.599], [-9.795, -0.488, 6.599], [-6.881, -7.408, 6.788], [-11.726, -7.408, 6.788], [-6.114, -2.76, 7.419], [-1.269, -2.76, 7.419], [-9.23, -10.346, 6.568], [-4.385, -10.346, 6.568], [-8.465, -11.621, 6.932], [-13.31, -11.621, 6.932], [-6.434, -4.553, 7.031], [-11.279, -4.553, 7.031], [-8.344, -1.556, 6.93], [-3.499, -1.556, 6.93], [-5.805, -8.182, 7.597], [-10.65, -8.182, 7.597], [-8.067, -6.995, 7.692], [-3.222, -6.995, 7.692], [-6.002, -0.012, 8.04], [-1.157, -0.012, 8.04], [-8.584, -11.942, 8.437], [-13.429, -11.942, 8.437], [-5.961, -5.197, 8.71], [-10.806, -5.197, 8.71], [-9.041, -3.606, 9.437], [-4.196, -3.606, 9.437], [-6.501, -10.238, 9.442], [-11.346, -10.238, 9.442], [-8.364, -7.384, 9.5], [-3.519, -7.384, 9.5], [-5.938, -0.452, 9.506], [-1.093, -0.452, 9.506], [-6.674, -1.775, 9.761], [-1.829, -1.775, 9.761], [-9.314, -8.895, 9.894], [-4.469, -8.895, 9.894], [-7.497, -11.7, 9.899], [-12.342, -11.7, 9.899], [-5.082, -4.771, 9.899], [-9.927, -4.771, 9.899], [-9.314, -0.648, 9.904], [-4.469, -0.648, 9.904], [-6.73, -7.818, 10.244], [-11.582, -7.817, 10.289], [-5.924, -9.121, 10.348], [-10.762, -9.128, 10.369], [-8.364, -2.13, 10.266], [-3.517, -2.147, 10.3], [-6.54, -13.187, 10.362], [-11.395, -13.191, 10.37], [-9.05, -5.938, 10.386], [-4.234, -5.94, 10.408], [-6.017, -4.219, 10.996], [-10.822, -4.417, 11.119], [-8.633, -11.404, 11.301], [-13.286, -11.316, 11.429], [-6.014, -9.67, 11.786], [-10.811, -9.641, 11.817], [-8.513, -2.543, 12.103], [-3.426, -2.706, 12.145], [-6.651, -1.039, 12.873], [-1.61, -1.137, 12.83], [-8.768, -8.153, 13.02], [-4.37, -7.799, 12.802], [-6.172, -4.755, 12.678], [-10.855, -5.095, 12.786], [-8.442, -12.051, 12.662], [-13.33, -11.902, 12.82], [-9.172, -13.396, 12.752], [-14.04, -13.251, 12.849], [-7.125, -6.302, 12.629], [-12.029, -6.389, 13.359], [-5.591, -9.318, 13.55], [-10.326, -9.396, 13.603], [-7.626, -2.118, 13.265], [-2.459, -2.305, 13.25], [-6.948, -12.16, 12.965], [-11.926, -12.017, 13.499], [-9.348, -5.728, 13.671], [-4.506, -5.222, 13.247], [-8.256, -6.831, 13.491], [-3.858, -6.59, 13.522], [-5.941, -13.473, 13.862], [-10.596, -13.594, 13.982], [-9.084, -11.123, 13.757], [-4.329, -10.91, 13.832], [-6.851, -3.422, 13.764], [-1.521, -3.512, 13.712], [-8.412, -1.806, 14.576], [-3.164, -2.044, 14.633], [-7.67, -6.913, 14.979], [-4.157, -6.808, 15.083], [-10.973, -3.291, 16.074], [-4.385, -3.085, 16.24], [-2.633, -5.958, 16.448], [-7.546, -3.191, 16.162], [-5.932, -5.918, 16.301], [-4.261, -8.726, 16.246], [-9.187, -5.847, 16.29], [-7.48, -8.772, 16.159], [-5.917, -11.623, 16.229], [-10.847, -8.898, 16.34], [-9.127, -11.423, 15.894], [-7.53, -14.246, 16.267], [-12.356, -11.502, 15.638], [-10.745, -14.028, 16.63], [-13.998, -14.251, 16.226], [-2.747, -2.291, 18.65], [-5.972, -2.333, 18.729], [-4.333, -5.013, 18.7], [-9.184, -2.313, 18.585], [-7.531, -5.041, 18.693], [-5.923, -7.837, 18.596], [-10.734, -5.039, 18.777], [-9.131, -7.829, 18.64], [-7.549, -10.6, 18.618], [-12.417, -7.849, 18.741], [-10.781, -10.821, 18.626], [-9.008, -13.331, 18.807], [-4.247, -10.633, 18.574], [-12.533, -13.362, 18.793], [-5.916, -13.404, 18.736], [-10.775, -3.209, 21.29], [-4.315, -3.209, 21.29], [-2.7, -5.981, 21.29], [-7.545, -3.209, 21.29], [-5.93, -5.981, 21.29], [-4.315, -8.752, 21.29], [-9.16, -5.981, 21.29], [-7.545, -8.752, 21.29], [-5.93, -11.523, 21.29], [-10.775, -8.752, 21.29], [-9.16, -11.523, 21.29], [-7.545, -14.295, 21.29], [-12.39, -11.523, 21.29], [-10.775, -14.295, 21.29], [-14.005, -14.295, 21.29], [-2.7, -2.286, 23.803], [-5.93, -2.286, 23.803], [-4.315, -5.057, 23.803], [-9.16, -2.286, 23.803], [-7.545, -5.057, 23.803], [-5.93, -7.828, 23.803], [-10.775, -5.057, 23.803], [-9.16, -7.828, 23.803], [-7.545, -10.6, 23.803], [-12.39, -7.828, 23.803], [-10.775, -10.6, 23.803], [-9.16, -13.371, 23.803], [-4.315, -10.6, 23.803], [-12.39, -13.371, 23.803], [-5.93, -13.371, 23.803]]}, "structure_relaxed_by_DFT": {"cell_angstrom": [[-9.69, 0.0, 0.0], [-4.845, -13.857, 0.0], [0.0, 0.0, 29.303]], "elements": ["O", "O", "O", "O", "O", "O", "O", "O", "Ga", "Ga", "P", "P", "O", "O", "O", "O", "Ga", "Ga", "P", "P", "O", "O", "O", "O", "P", "P", "Ga", "Ga", "O", "O", "O", "O", "O", "O", "O", "O", "O", "O", "O", "O", "O", "O", "O", "O", "Ga", "Ga", "P", "P", "O", "O", "O", "O", "Ga", "Ga", "P", "P", "O", "O", "O", "O", "P", "P", "Ga", "Ga", "O", "O", "O", "O", "O", "O", "O", "O", "O", "O", "O", "O", "O", "O", "O", "O", "Ga", "Ga", "P", "P", "O", "O", "O", "O", "Ga", "Ga", "P", "P", "O", "O", "O", "O", "P", "P", "Ga", "Ga", "O", "O", "O", "O", "O", "O", "O", "O", "Hf", "Hf", "Hf", "Hf", "Hf", "Hf", "Hf", "Hf", "Hf", "Hf", "Hf", "Hf", "Hf", "Hf", "Hf", "Hf", "Hf", "Hf", "Hf", "Hf", "Hf", "Hf", "Hf", "Hf", "Hf", "Hf", "Hf", "Hf", "Hf", "Hf", "Hf", "Hf", "Hf", "Hf", "Hf", "Hf", "Hf", "Hf", "Hf", "Hf", "Hf", "Hf", "Hf", "Hf", "Hf", "Hf", "Hf", "Hf", "Hf", "Hf", "Hf", "Hf", "Hf", "Hf", "Hf", "Hf", "Hf", "Hf", "Hf", "Hf"], "positions_angstrom": [[-6.267, -1.222, 5.5], [-1.422, -1.222, 5.5], [-7.199, -8.478, 5.709], [-12.044, -8.478, 5.709], [-6.339, -6.122, 6.13], [-11.184, -6.122, 6.13], [-8.979, -12.791, 6.092], [-13.824, -12.791, 6.092], [-6.093, -9.765, 6.609], [-10.938, -9.765, 6.609], [-7.11, -2.23, 6.325], [-2.265, -2.23, 6.325], [-7.501, -3.582, 5.687], [-2.656, -3.582, 5.687], [-6.986, -11.351, 6.592], [-11.831, -11.351, 6.592], [-4.95, -0.488, 6.599], [-9.795, -0.488, 6.599], [-6.881, -7.408, 6.788], [-11.726, -7.408, 6.788], [-6.114, -2.76, 7.419], [-1.269, -2.76, 7.419], [-9.23, -10.346, 6.568], [-4.385, -10.346, 6.568], [-8.465, -11.621, 6.932], [-13.31, -11.621, 6.932], [-6.434, -4.553, 7.031], [-11.279, -4.553, 7.031], [-8.344, -1.556, 6.93], [-3.499, -1.556, 6.93], [-5.805, -8.182, 7.597], [-10.65, -8.182, 7.597], [-8.067, -6.995, 7.692], [-3.222, -6.995, 7.692], [-6.002, -0.012, 8.04], [-1.157, -0.012, 8.04], [-8.584, -11.942, 8.437], [-13.429, -11.942, 8.437], [-5.961, -5.197, 8.71], [-10.806, -5.197, 8.71], [-9.041, -3.606, 9.437], [-4.196, -3.606, 9.437], [-6.501, -10.238, 9.442], [-11.346, -10.238, 9.442], [-8.364, -7.384, 9.5], [-3.519, -7.384, 9.5], [-5.938, -0.452, 9.506], [-1.093, -0.452, 9.506], [-6.674, -1.775, 9.761], [-1.829, -1.775, 9.761], [-9.314, -8.895, 9.894], [-4.469, -8.895, 9.894], [-7.497, -11.7, 9.899], [-12.342, -11.7, 9.899], [-5.082, -4.771, 9.899], [-9.927, -4.771, 9.899], [-9.314, -0.648, 9.904], [-4.469, -0.648, 9.904], [-6.721, -7.814, 10.192], [-11.579, -7.824, 10.273], [-5.925, -9.113, 10.34], [-10.756, -9.13, 10.382], [-8.366, -2.134, 10.26], [-3.527, -2.167, 10.316], [-6.536, -13.177, 10.339], [-11.39, -13.179, 10.348], [-9.035, -5.938, 10.362], [-4.18, -5.943, 10.251], [-5.826, -4.307, 11.16], [-10.83, -4.47, 11.108], [-8.663, -11.433, 11.265], [-13.251, -11.271, 11.434], [-6.038, -9.649, 11.771], [-10.77, -9.614, 11.835], [-8.655, -2.529, 12.023], [-3.419, -2.727, 12.136], [-6.784, -1.021, 12.751], [-1.488, -1.25, 12.69], [-8.593, -8.036, 12.751], [-3.944, -8.187, 12.755], [-5.592, -4.734, 13.081], [-10.74, -5.257, 12.746], [-8.43, -12.117, 12.609], [-13.324, -11.938, 12.795], [-9.138, -13.471, 12.671], [-14.035, -13.276, 12.708], [-6.788, -6.251, 12.533], [-11.559, -6.807, 13.375], [-5.476, -9.297, 13.488], [-10.061, -9.273, 13.554], [-7.77, -2.084, 13.174], [-2.33, -2.403, 13.146], [-6.93, -12.217, 12.863], [-11.948, -12.059, 13.5], [-9.094, -5.656, 13.54], [-3.816, -5.574, 12.677], [-7.992, -6.756, 13.253], [-3.434, -6.883, 13.298], [-5.916, -13.558, 13.73], [-10.512, -13.823, 13.941], [-9.037, -11.188, 13.715], [-4.401, -11.011, 13.839], [-7.072, -3.334, 13.772], [-1.453, -3.641, 13.595], [-8.65, -1.718, 14.431], [-2.914, -2.113, 14.591], [-7.507, -6.914, 14.791], [-3.967, -6.856, 14.834], [-10.93, -3.259, 15.928], [-4.383, -3.127, 15.947], [-2.518, -5.977, 16.23], [-7.587, -3.141, 15.891], [-5.773, -5.911, 15.921], [-4.145, -8.717, 16.082], [-9.089, -5.906, 15.983], [-7.421, -8.726, 15.963], [-5.792, -11.642, 15.96], [-10.734, -8.767, 16.216], [-9.118, -11.565, 15.825], [-7.503, -14.254, 16.093], [-12.308, -11.519, 15.577], [-10.685, -14.147, 16.523], [-13.976, -14.257, 16.072], [-2.711, -2.323, 18.428], [-5.903, -2.391, 18.519], [-4.241, -5.034, 18.405], [-9.109, -2.3, 18.402], [-7.437, -5.057, 18.382], [-5.836, -7.803, 18.37], [-10.62, -5.034, 18.508], [-9.032, -7.807, 18.43], [-7.479, -10.584, 18.346], [-12.332, -7.852, 18.544], [-10.725, -10.769, 18.395], [-8.949, -13.305, 18.583], [-4.198, -10.641, 18.348], [-12.464, -13.326, 18.55], [-5.874, -13.381, 18.504], [-10.694, -3.196, 21.037], [-4.235, -3.196, 21.037], [-2.62, -5.967, 21.037], [-7.464, -3.196, 21.037], [-5.85, -5.967, 21.037], [-4.235, -8.739, 21.037], [-9.08, -5.967, 21.037], [-7.464, -8.739, 21.037], [-5.85, -11.51, 21.037], [-10.694, -8.739, 21.037], [-9.08, -11.51, 21.037], [-7.465, -14.281, 21.037], [-12.31, -11.51, 21.037], [-10.694, -14.281, 21.037], [-13.924, -14.281, 21.037], [-2.62, -2.272, 23.551], [-5.85, -2.272, 23.551], [-4.235, -5.044, 23.551], [-9.08, -2.272, 23.551], [-7.464, -5.044, 23.551], [-5.85, -7.815, 23.551], [-10.694, -5.044, 23.551], [-9.08, -7.815, 23.551], [-7.464, -10.586, 23.551], [-12.31, -7.815, 23.551], [-10.694, -10.586, 23.551], [-9.08, -13.358, 23.551], [-4.235, -10.586, 23.551], [-12.31, -13.358, 23.551], [-5.85, -13.358, 23.551]]}, "notes_on_the_results": {"warnings": ["The ceramic's top, from which the height is taken, is at its highest O, and 0.48 Å above the bare face's. Of the atoms in its outer 1 Å, 7 of 12 O have risen by 0.19 to 0.49 Å, 4 of 4 Ga have risen by 0.51 to 0.80 Å and 3 of 12 O have sunk by 0.10 to 0.94 Å. The rest have kept their heights within 0.1 Å.", "Relaxed from where they part, the two sides would give 2.55 J/m². The work to part is less, since a side lies lower when it's relaxed as it was first made.", "The ceramic itself would cleave for less than the work of adhesion, at 2.06 J/m².", "By PET-MAD's energies of known phases, these two would react, by 1.33 eV an atom. This is their contact before any new phase has grown."]}, "run_times": ["search of a film's placings with PET-MAD (168 atoms): 248 s on 16 vCPUs (AMD EPYC).", "r²SCAN+rVV10 relaxation of a slab, 7 runs (60 to 168 atoms): 150 to 5,169 s each on 16 vCPUs (AMD EPYC, Intel Xeon).", "r²SCAN+rVV10 levels of a slab (168 atoms): 424 s on 16 vCPUs (Intel Xeon)."]}